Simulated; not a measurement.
{"material": "Os(0001) on AlN(11−20) (wurtzite structure)", "family": "metal films on covalent crystals", "design": {"metal": "Os(0001)", "substrate": "AlN(11-20)"}, "interface": "Os(0001) on AlN(11−20) (wurtzite structure)", "metal_structure": "hcp", "model": "A clean film on a clean face, at 0 K. It is strained to a common cell with at least six of its atoms to a layer, and never to a smaller one or a multiple of that, even where the two lattices match, so it usually meets the face at many different sites. The work of adhesion is the work to part them, or twice the metal's surface energy if that is less. The contact angle follows from it by the Young–Dupré equation.", "method": "r²SCAN+rVV10 with PAW at 450 eV, in the DFT code. The learned potential PET-MAD searched for the face's reconstruction and the film's placing, and DFT relaxed the lowest that it found, with the ceramic's lower half held and the film's outer layers rigid. There is no dipole correction. Each material's crystal and surface energy, and an insulator's band edges, were calculated once beforehand, and aren't among this design's timed runs.", "check_against_measurements": {"summary": "This method failed its check. The work of adhesion was compared with published wetting, mostly read at second hand. Nearly all is of liquid drops, whose works were divided by 0.78, the median ratio of the liquids' measured tensions to the calculated surface energies. On 27 pairs, changes were 0.65 J/m² off, where 0.45 was allowed and predicting none gives 0.61, and the values were 0.7 J/m² too high on average, perhaps because the measured faces were oxidised. Changes of metal on one crystal were 0.44 off, against 0.70, and changes of crystal 0.92, against 0.36. The angle was not scored, and the height and the barrier are unchecked. Only six of the listed crystals were compared, and no film of Sb, Bi or a compound.", "properties": {}}, "work_of_adhesion_J_per_m2": 2.27, "work_to_part_J_per_m2": 2.27, "work_to_part_before_sides_relax_J_per_m2": 2.91, "work_to_part_by_PET_MAD_J_per_m2": 1.58, "given_back_as_sides_relax_J_per_m2": {"film": 0.2, "ceramic": 0.44}, "contact_angle_degrees": 112, "metal_surface_energy_J_per_m2": 3.64, "ceramic_surface_energy_mean_of_both_faces_J_per_m2": 2.71, "first_layer_above_highest_ceramic_atom_angstrom": 2.11, "first_layer_to_nearest_ceramic_atom": {"Os–Al": {"least_angstrom": 2.44, "mean_angstrom": 2.72, "film_atoms": 13, "film_atoms_near_the_least": 8, "near_means_within_angstrom": 0.35}, "Os–N": {"least_angstrom": 2.18, "mean_angstrom": 2.65, "film_atoms": 13, "film_atoms_near_the_least": 6, "near_means_within_angstrom": 0.35}}, "in_the_top_angstrom_of_a_cell_of_the_bare_face": "2 N and 2 Al", "area_angstrom2": 80.2, "film_principal_strains": [0.0146, -0.0584], "angle_as_laid_between_film_shortest_in_plane_bond_and_face_shortest_repeat_degrees": 8.8, "k_mesh": [4, 3, 1], "electron_barrier_with_HSE06_edges_eV": 3.0, "ceramic_HSE06_gap_on_its_mesh_eV": 5.63, "barrier_range_over_the_middle_atoms_eV": 0.19, "barrier_definition": "The bulk's HSE06 conduction edge, lined up on the electrostatic potential at the slab's middle atoms, less the slab's r²SCAN+rVV10 Fermi level. The range is the span of those atoms' line-ups. That span is between single sites of a thin, relaxed slab, and isn't the mean's error. In 173 test designs the innermost atoms alone moved the mean by at most about 0.25 eV.", "bulk_HSE06_and_r2SCAN_edges_seconds_on_16_CPUs": 20, "structure_relaxed_by_PET_MAD": {"cell_angstrom": [[-5.374, 4.973, 0.0], [-5.374, -9.945, 0.0], [0.0, 0.0, 27.456]], "elements": ["Al", "Al", "Al", "Al", "Al", "Al", "N", "N", "N", "N", "N", "N", "Al", "Al", "Al", "N", "N", "N", "Al", "Al", "Al", "N", "N", "N", "Al", "Al", "Al", "N", "N", "N", "Al", "Al", "Al", "N", "N", "N", "Al", "Al", "Al", "Al", "Al", "Al", "N", "N", "N", "N", "N", "N", "Al", "Al", "Al", "Al", "Al", "Al", "N", "N", "N", "N", "N", "N", "Al", "Al", "Al", "N", "N", "N", "Al", "Al", "Al", "N", "N", "N", "Os", "Os", "Os", "Os", "Os", "Os", "Os", "Os", "Os", "Os", "Os", "Os", "Os", "Os", "Os", "Os", "Os", "Os", "Os", "Os", "Os", "Os", "Os", "Os", "Os", "Os", "Os", "Os", "Os", "Os", "Os", "Os", "Os", "Os", "Os", "Os", "Os", "Os", "Os", "Os", "Os", "Os", "Os", "Os", "Os", "Os", "Os", "Os", "Os", "Os", "Os", "Os"], "positions_angstrom": [[-6.111, -5.057, 5.665], [-0.736, -0.084, 5.665], [-6.111, -0.084, 5.665], [-4.64, -7.544, 5.665], [-4.64, 2.401, 5.665], [-4.64, -2.572, 5.665], [-6.269, -1.848, 5.5], [-6.269, -6.821, 5.5], [-6.269, 3.124, 5.5], [-9.856, -4.335, 5.5], [-4.481, 0.638, 5.5], [-4.481, -4.335, 5.5], [-8.949, -4.956, 6.987], [-3.575, 0.017, 6.987], [-3.575, -4.956, 6.987], [-8.956, -1.881, 7.018], [-3.582, 3.092, 7.018], [-3.582, -1.881, 7.018], [-7.175, -2.469, 6.987], [-7.175, -7.442, 6.987], [-1.8, -2.469, 6.987], [-7.168, -4.367, 7.019], [-1.794, 0.606, 7.019], [-7.168, 0.606, 7.019], [-6.27, -4.969, 8.59], [-0.896, 0.004, 8.59], [-6.27, 0.004, 8.59], [-6.27, -1.894, 8.59], [-6.27, -6.867, 8.59], [-6.27, 3.078, 8.59], [-4.479, -7.456, 8.59], [-4.479, 2.49, 8.59], [-4.479, -2.483, 8.59], [-9.853, -4.38, 8.59], [-4.479, 0.592, 8.59], [-4.479, -4.38, 8.59], [-8.946, -4.974, 10.116], [-3.595, -0.001, 10.131], [-3.581, -4.969, 10.132], [-7.158, -2.482, 10.133], [-7.166, -7.463, 10.122], [-1.799, -2.493, 10.118], [-8.954, -1.892, 10.16], [-3.579, 3.076, 10.148], [-3.59, -1.903, 10.16], [-7.156, -4.382, 10.153], [-1.804, 0.589, 10.138], [-7.164, 0.582, 10.167], [-6.265, -5.008, 11.702], [-0.882, -0.013, 11.663], [-6.279, 0.002, 11.748], [-4.476, -7.474, 11.71], [-4.503, 2.503, 11.702], [-4.462, -2.487, 11.739], [-6.236, -1.887, 11.703], [-6.25, -6.879, 11.69], [-6.264, 3.081, 11.658], [-9.877, -4.363, 11.647], [-4.506, 0.618, 11.697], [-4.494, -4.389, 11.712], [-8.97, -4.931, 13.135], [-3.535, 0.027, 13.152], [-3.598, -5.064, 13.176], [-8.875, -1.96, 13.265], [-3.608, 3.163, 13.191], [-3.514, -1.808, 13.202], [-7.101, -2.586, 13.161], [-7.234, -7.473, 13.151], [-1.801, -2.474, 13.152], [-7.208, -4.414, 13.188], [-1.761, 0.591, 13.18], [-7.248, 0.629, 13.264], [-8.644, 3.444, 15.366], [-6.116, 2.374, 15.5], [-9.066, 6.186, 15.509], [-10.705, 1.988, 15.445], [-8.138, 0.795, 15.444], [-11.124, 4.673, 15.45], [-10.286, -0.708, 15.512], [-7.854, -1.844, 15.459], [-12.308, -2.223, 15.582], [-9.897, -3.359, 15.422], [-12.695, 0.415, 15.35], [-11.98, -4.842, 15.226], [-9.414, -6.166, 15.337], [-10.156, 3.422, 17.544], [-7.679, 2.276, 17.578], [-10.568, 6.074, 17.627], [-12.227, 1.876, 17.538], [-9.733, 0.743, 17.583], [-7.264, -0.424, 17.592], [-11.819, -0.757, 17.638], [-9.347, -1.947, 17.632], [-13.894, -2.303, 17.642], [-11.378, -3.519, 17.582], [-8.915, -4.629, 17.498], [-8.067, 4.922, 17.522], [-10.978, -6.13, 17.563], [-8.635, 3.528, 19.8], [-6.155, 2.381, 19.8], [-9.049, 6.206, 19.8], [-10.702, 1.998, 19.8], [-8.222, 0.851, 19.8], [-11.116, 4.676, 19.8], [-10.289, -0.679, 19.8], [-7.808, -1.827, 19.8], [-12.356, -2.209, 19.8], [-9.876, -3.357, 19.8], [-12.769, 0.468, 19.8], [-11.943, -4.887, 19.8], [-9.462, -6.034, 19.8], [-10.151, 3.401, 21.956], [-7.671, 2.253, 21.956], [-10.564, 6.078, 21.956], [-12.218, 1.871, 21.956], [-9.738, 0.723, 21.956], [-7.257, -0.424, 21.956], [-11.805, -0.807, 21.956], [-9.324, -1.954, 21.956], [-13.872, -2.337, 21.956], [-11.391, -3.484, 21.956], [-8.911, -4.632, 21.956], [-8.084, 4.931, 21.956], [-10.978, -6.162, 21.956]]}, "structure_relaxed_by_DFT": {"cell_angstrom": [[-5.374, 4.973, 0.0], [-5.374, -9.945, 0.0], [0.0, 0.0, 27.456]], "elements": ["Al", "Al", "Al", "Al", "Al", "Al", "N", "N", "N", "N", "N", "N", "Al", "Al", "Al", "N", "N", "N", "Al", "Al", "Al", "N", "N", "N", "Al", "Al", "Al", "N", "N", "N", "Al", "Al", "Al", "N", "N", "N", "Al", "Al", "Al", "Al", "Al", "Al", "N", "N", "N", "N", "N", "N", "Al", "Al", "Al", "Al", "Al", "Al", "N", "N", "N", "N", "N", "N", "Al", "Al", "Al", "N", "N", "N", "Al", "Al", "Al", "N", "N", "N", "Os", "Os", "Os", "Os", "Os", "Os", "Os", "Os", "Os", "Os", "Os", "Os", "Os", "Os", "Os", "Os", "Os", "Os", "Os", "Os", "Os", "Os", "Os", "Os", "Os", "Os", "Os", "Os", "Os", "Os", "Os", "Os", "Os", "Os", "Os", "Os", "Os", "Os", "Os", "Os", "Os", "Os", "Os", "Os", "Os", "Os", "Os", "Os", "Os", "Os", "Os", "Os"], "positions_angstrom": [[-6.111, -5.057, 5.665], [-0.736, -0.084, 5.665], [-6.111, -0.084, 5.665], [-4.64, -7.544, 5.665], [-4.64, 2.401, 5.665], [-4.64, -2.572, 5.665], [-6.269, -1.848, 5.5], [-6.269, -6.821, 5.5], [-6.269, 3.124, 5.5], [-9.856, -4.335, 5.5], [-4.481, 0.638, 5.5], [-4.481, -4.335, 5.5], [-8.949, -4.956, 6.987], [-3.575, 0.017, 6.987], [-3.575, -4.956, 6.987], [-8.956, -1.881, 7.018], [-3.582, 3.092, 7.018], [-3.582, -1.881, 7.018], [-7.175, -2.469, 6.987], [-7.175, -7.442, 6.987], [-1.8, -2.469, 6.987], [-7.168, -4.367, 7.019], [-1.794, 0.606, 7.019], [-7.168, 0.606, 7.019], [-6.27, -4.969, 8.59], [-0.896, 0.004, 8.59], [-6.27, 0.004, 8.59], [-6.27, -1.894, 8.59], [-6.27, -6.867, 8.59], [-6.27, 3.078, 8.59], [-4.479, -7.456, 8.59], [-4.479, 2.49, 8.59], [-4.479, -2.483, 8.59], [-9.853, -4.38, 8.59], [-4.479, 0.592, 8.59], [-4.479, -4.38, 8.59], [-8.952, -4.981, 10.116], [-3.604, -0.004, 10.139], [-3.588, -4.974, 10.135], [-7.16, -2.486, 10.133], [-7.169, -7.47, 10.124], [-1.803, -2.497, 10.121], [-8.954, -1.897, 10.159], [-3.58, 3.072, 10.14], [-3.593, -1.906, 10.153], [-7.167, -4.384, 10.138], [-1.814, 0.583, 10.127], [-7.174, 0.58, 10.151], [-6.284, -5.014, 11.691], [-0.901, -0.028, 11.659], [-6.299, 0.002, 11.74], [-4.489, -7.492, 11.702], [-4.51, 2.5, 11.701], [-4.462, -2.494, 11.736], [-6.245, -1.887, 11.684], [-6.254, -6.885, 11.672], [-6.275, 3.068, 11.651], [-9.895, -4.374, 11.624], [-4.522, 0.614, 11.684], [-4.511, -4.401, 11.691], [-8.991, -4.913, 13.131], [-3.578, 0.032, 13.176], [-3.663, -5.089, 13.19], [-8.905, -2.017, 13.3], [-3.592, 3.18, 13.159], [-3.515, -1.812, 13.193], [-7.082, -2.581, 13.169], [-7.221, -7.475, 13.164], [-1.788, -2.488, 13.182], [-7.231, -4.4, 13.15], [-1.789, 0.583, 13.157], [-7.32, 0.605, 13.219], [-8.6, 3.496, 15.379], [-6.11, 2.472, 15.477], [-9.037, 6.26, 15.465], [-10.676, 2.056, 15.422], [-8.099, 0.841, 15.406], [-11.086, 4.753, 15.418], [-10.269, -0.611, 15.477], [-7.788, -1.793, 15.448], [-12.26, -2.162, 15.561], [-9.852, -3.279, 15.338], [-12.663, 0.453, 15.336], [-11.942, -4.8, 15.208], [-9.386, -6.098, 15.344], [-10.119, 3.48, 17.511], [-7.627, 2.321, 17.553], [-10.522, 6.14, 17.579], [-12.178, 1.926, 17.513], [-9.698, 0.798, 17.552], [-7.215, -0.366, 17.551], [-11.771, -0.723, 17.61], [-9.305, -1.89, 17.591], [-13.841, -2.261, 17.608], [-11.333, -3.456, 17.539], [-8.878, -4.558, 17.474], [-8.026, 4.993, 17.501], [-10.945, -6.087, 17.56], [-8.591, 3.576, 19.725], [-6.11, 2.428, 19.725], [-9.004, 6.253, 19.725], [-10.658, 2.046, 19.725], [-8.177, 0.898, 19.725], [-11.071, 4.723, 19.725], [-10.244, -0.632, 19.725], [-7.764, -1.779, 19.725], [-12.312, -2.162, 19.725], [-9.831, -3.31, 19.725], [-12.725, 0.516, 19.725], [-11.898, -4.84, 19.725], [-9.418, -5.987, 19.725], [-10.107, 3.448, 21.881], [-7.626, 2.301, 21.881], [-10.52, 6.126, 21.881], [-12.174, 1.918, 21.881], [-9.693, 0.771, 21.881], [-7.213, -0.377, 21.881], [-11.76, -0.759, 21.881], [-9.28, -1.907, 21.881], [-13.827, -2.29, 21.881], [-11.347, -3.437, 21.881], [-8.866, -4.584, 21.881], [-8.04, 4.978, 21.881], [-10.934, -6.115, 21.881]]}, "run_times": ["search of a film's placings with PET-MAD (124 atoms): 68 s on 16 vCPUs (AMD EPYC).", "r²SCAN+rVV10 relaxation of a slab, 5 runs (52 to 124 atoms): 70 to 485 s each on 16 vCPUs (AMD EPYC, Intel Xeon).", "r²SCAN+rVV10 levels of a slab (124 atoms): 166 s on 16 vCPUs (Intel Xeon)."]}